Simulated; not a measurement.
{"formula": "BaIn2CrF8", "space_group": "P-1", "property": "magnetic ordering temperature, exchange couplings and magnons", "method": {"name": "r²SCAN+U (U = 1 eV on Cr) fit to collinear orders' energies, with a classical Monte Carlo", "program": "The DFT code and UppASD 6.0.2", "known_error": "On oxides and fluorides with a U it was mostly too low, and came within a quarter of the measured ordering temperature for 7 of 9 in our first test but only 1 of 11 in a second, where it gave 0.1 to 2 times the measured one, and it was far too high for a ferromagnetic iodide."}, "notes": ["These values belong to the calculated collinear order, which may well not be the real one, and another order would have others.", "The couplings are from the energies of collinear orders, with the relaxed crystal held. 14 runs were made, in cells of up to 24 atoms. The k-meshes have 30 to 36 points.", "The model leaves out anisotropy, which can hold a collinear order against a small gain.", "The Curie–Weiss temperature is much rougher than an ordering temperature, and can have the wrong sign where couplings compete.", "A coupling's neighbours are the number of such pairs that an atom of its first site has, on average.", "With the same couplings, quantum spins S would have mean-field and Curie–Weiss temperatures (S + 1)/S times as large as these classical ones.", "With a U the couplings and magnons may still be too strong. Classical spins order too low, which can hide that in the temperature.", "The remaining notes are on the crystal's structure and ground state.", "In our tests on five chlorides and bromides, the gap in r²SCAN with a U was up to 1.5 eV too narrow. We have tested no fluoride, whose gap may be several eV too narrow.", "r²SCAN+U can choose the wrong magnetic order, or give one to a crystal that really has none."], "caution": "Some of these results are doubtful; see the notes after them.", "structure": {"cell": {"a": 6.334, "b": 4.317, "c": 7.589, "alpha": 80.39, "beta": 77.21, "gamma": 74.98}, "sites": [["Ba", "1a", 0, 0, 0], ["In", "2i", 0.4315, 0.4305, 0.6804], ["Cr", "1b", 0, 0, 0.5], ["F", "2i", 0.0678, 0.6041, 0.6665], ["F", "2i", 0.2221, 0.836, 0.2864], ["F", "2i", 0.3468, -0.0366, 0.7217], ["F", "2i", 0.2861, 0.4117, 0.9516]], "relaxed_in": "r²SCAN+U (U = 1 eV on Cr)", "starting_structure": "a calculated one from the Alexandria database"}, "values": {"curie_temperature_K": null, "mean_field_temperature_K": null, "curie_weiss_temperature_K": 1.8, "model_keeps_the_order": false, "magnon_bandwidth_meV": null, "mean_spins_with_what_they_induce_μB": {"Cr": 4.0}, "chief_couplings": [{"pair": "Cr–Cr", "distance_Å": 4.32, "neighbours": 2, "J_meV": 0.26}, {"pair": "Cr–Cr", "distance_Å": 6.33, "neighbours": 2, "J_meV": 0.0}, {"pair": "Cr–Cr", "distance_Å": 6.68, "neighbours": 2, "J_meV": -0.03}, {"pair": "Cr–Cr", "distance_Å": 8.08, "neighbours": 2, "J_meV": 0.0}]}, "ground_state": {"method": "r²SCAN+U", "program": "dft", "energy_above_hull_meV_per_atom": 82, "magnetic_order": "ferromagnetic", "kind_of_order_is_decided_in_this_method": false}, "notes_on_the_results": {"notes": ["They are fitted to E = −Σ J e·e over pairs of unit vectors, so a positive J favours parallel spins. There are 6 couplings, out to 8.7 Å, which take in those of longer bonds. Of the couplings, 2 are too small to tell from none, and taken as none. The fit has no separate term for 2 bonds within that reach, the shortest at 8.54 Å, so their couplings are either missing or taken in by others. The fit misses the energies by 0.00 meV per spin, where those energies span 0.56 meV per spin.", "All of one atom's couplings add up to: Cr +0.47 meV.", "Cooled in UppASD, the model ends in another collinear order, 0.04 meV per spin below this order. That gain is 15.1% of the cooled state's energy. In that state the Cr–Cr pairs at 6.33 Å that are parallel in this order have a mean cosine of −1.00, and the Cr–Cr pairs at 6.68 Å that are parallel in this order have a mean cosine of −1.00.", "In a classical Monte Carlo (UppASD) the cooled state orders at 0.61 K, against 2.1 K in mean field. Since that state isn't the collinear order that was calculated, neither of its temperatures is given as a value. In one direction its order has next to no stiffness, since its layers or chains are hardly coupled or since couplings cancel, and a lone layer or chain of such spins never quite orders. So the Monte Carlo's figure is only an estimate: the temperature at which the order spreads across the finite sample that was simulated, or across one of its layers. Whether and where the real crystal orders would depend on its anisotropy and on quantum fluctuations, which are left out.", "The remaining notes are on the crystal's structure and ground state.", "The crystal's relaxation moved far from the starting structure.", "The magnetic order is undecided, since the lowest states are too close to rank with confidence.", "The gap depends on the order: in r²SCAN+U and on the same k-points, another state, with opposed spins and no net moment, has a gap that is 0.05 eV wider."]}, "run_times": {"this_property": ["r²SCAN+U single point, 14 runs (24 atoms, spin-polarised): from 9 s (30 k-points) to 17 s (36 k-points) on 16 vCPUs (AMD EPYC), summing to 2.9 min.", "UppASD, classical Heisenberg Monte Carlo temperature scan with the model's ground state (1 spin and 4 couplings per cell, supercells of some thousands of spins): 20 s on 16 vCPUs (Intel Xeon).", "Together these used 51 vCPU-minutes."]}}